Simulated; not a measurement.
{"formula": "GaPSe4", "space_group": "C222_1", "property": "spin–orbit splittings at the band edges", "method": {"name": "r²SCAN with spin–orbit coupling", "program": "dft", "known_error": "In our tests on 11 semiconductors with no atom heavier than tellurium, r²SCAN's split-off energies were typically 5% under the measured ones (in Carrier and Wei, arXiv:cond-mat/0403409), while its gaps are usually too narrow, and its spin splittings have had only one test against measurement (Sakano et al., arXiv:1205.3005)."}, "notes": ["The bands, and so the gap, were made self-consistent with spin–orbit coupling, with no atom moved.", "Coordinates of k are in the reciprocal axes of the conventional cell.", "The remaining notes are on the crystal's structure and ground state.", "The gap in r²SCAN+rVV10 is typically 20 to 30% too narrow, by our tests."], "structure": {"cell": {"a": 8.582, "b": 8.663, "c": 8.247}, "sites": [["Ga", "4a", 0.1717, 0, 0], ["P", "4b", 0, 0.3379, 0.25], ["Se", "8c", 0.0226, 0.2102, 0.4797], ["Se", "8c", 0.2119, 0.4882, 0.2358]], "relaxed_in": "r²SCAN+rVV10", "starting_structure": "a calculated one from the Alexandria database"}, "values": {"r²SCAN_gap_without_the_coupling_eV": 1.35, "r²SCAN_gap_with_the_coupling_eV": 1.33, "valence_top_at": "Γ", "conduction_bottom_at": "near k = (0, 0.77, 0)", "valence_spin_splitting_meV": 0, "valence_spin_splitting_coefficient_α_eV_Å": 0.15, "conduction_spin_splitting_meV": 29}, "ground_state": {"method": "r²SCAN+rVV10", "program": "dft", "energy_above_hull_meV_per_atom": 51, "magnetic_order": "none"}, "notes_on_the_results": {"notes": ["Without the coupling, neither edge is a threefold level that lies clear of the other bands, so no split-off energy is given.", "Spins at the valence edge: the band's two branches lie within 1 meV of each other. Near Γ they part by 2αk, with a linear coefficient α of 0.15 eV Å along [0 1 0] and next to nothing across it. The spins keep mostly to one axis, along [0 1 0]. Their component along it makes up 90% of their squared length, with each direction of k weighted by its splitting squared. Rashba's pattern makes up 0% of the spins' squared length, with the same weights.", "Spins at the conduction edge: the band's two branches lie 29 meV apart. The edge lies 0.166 Å⁻¹ from the zone-boundary point k = (0, 1, 0), where time reversal makes them meet, and 53 meV lower than the band there. That is more than the splitting, so the edge has been moved by something else, and no linear coefficient describes it. Close to that point the band's branches part by 2αk, with α of 0.15 eV Å across [1 0 0] and next to nothing along it, which doesn't count as the edge's.", "The remaining notes are on the crystal's structure and ground state.", "The crystal lies 51 meV per atom above another structure of this formula, one built by analogy with a form of GaPS₄, in space group P2_1/c."]}, "run_times": {"this_property": ["r²SCAN single point, 2 runs (12 atoms): 15 s (32 k-points) and 38 s (144 k-points) on 4 vCPUs (Intel Xeon).", "r²SCAN single point with band energies (12 atoms, 32 k-points, bands at 59 k-points): 12 s on 16 vCPUs (Intel Xeon).", "r²SCAN single point with band energies (12 atoms, 32 k-points, bands at 12 k-points): 18 s on 4 vCPUs (Intel Xeon).", "r²SCAN+SOC single point with band energies (12 atoms, 32 k-points, with a search for the band edges over many further k-points): 88 s on 16 vCPUs (Intel Xeon).", "Together these used 31 vCPU-minutes."]}}